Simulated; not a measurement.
{"formula": "RbLiNpS3", "space_group": "Cmcm", "property": "Mössbauer parameters", "of": {"nucleus": "237Np"}, "method": {"name": "r²SCAN+rVV10", "program": "dft", "known_error": "In our tests its isomer shifts missed 6 measured ones by 6 mm/s on average, of a range of 92."}, "notes": ["The parameters are for atoms at rest. They are calculated with harder PAW data than usual. Velocities are for the γ ray of 59.54 keV. The coupling is eQVzz, for the ground level's tabulated quadrupole moment Q of +3886 mb (Stone, IAEA, INDC(NDS)-0833, 2021).", "The isomer shift is against NpAl₂, from the density at the nucleus by a straight line that is fitted to the measured shifts of 6 sites. So few sites, of which only one is in a metal, make the known error itself unsure. The one of Np(VI) was missed by 16 mm/s when it was left out of the fit. We haven't compared this nucleus's calculated couplings with measured ones.", "Spin–orbit coupling is left out, which can move the gradients at and beside Np. In our tests it moved some heavy elements' by next to nothing, and Bi's in Bi₂Se₃ by over half.", "The gradients are those of the magnetic state, whose order, uneven filling of the orbitals or slight distortion can give a site a gradient or an asymmetry that the structure's symmetry forbids.", "The remaining notes are on the crystal's structure and ground state.", "A partly filled 5f shell has several states in r²SCAN, and a calculation can end in one that is up to 0.1 eV per atom above the lowest, with another gap and another ranking of the magnetic orders.", "The ground state's moments on neptunium are the spins alone, without the orbital moments that spin–orbit coupling brings. The real moments on neptunium, and their order, may be quite different, or they may vanish.", "r²SCAN puts the filled 5f levels of neptunium too high and the empty ones too low, so the real gap may be much wider than r²SCAN's.", "r²SCAN+rVV10 can choose the wrong magnetic order, or give one to a crystal that really has none."], "structure": {"cell": {"a": 4.079, "b": 14.027, "c": 10.49}, "sites": [["Rb", "4c", 0, 0.2611, 0.25], ["Li", "4c", 0, 0.5401, 0.25], ["Np", "4a", 0, 0, 0], ["S", "4c", 0, 0.95, 0.25], ["S", "8f", 0, 0.3788, 0.5507]], "relaxed_in": "r²SCAN+rVV10", "starting_structure": "a calculated one from the Open Quantum Materials Database"}, "values": {"sites": {"Np": {"isomer_shift_mm_per_s": -3, "quadrupole_coupling_mm_per_s": null}}}, "ground_state": {"method": "r²SCAN+rVV10", "program": "dft", "energy_above_hull_meV_per_atom": 0, "magnetic_order": "antiferromagnetic"}, "notes_on_the_results": {"notes": ["At Np the calculation gives a quadrupole coupling eQVzz of −36.50 mm/s, from Vzz = −18.7 along a and η = 0.81, with Vzz in 10²¹ V/m².", "No quadrupole coupling is given as a value, since the f shell may be partly filled, and this calculation can't be relied on for which of its orbitals are filled.", "No hyperfine field is given, since at Np it usually comes mostly from the 5f electrons' orbital moment, which needs spin–orbit coupling."]}, "run_times": {"this_property": ["r²SCAN+rVV10 single point with electric field gradients (24 atoms, 96 k-points, spin-polarised, 800 eV cutoff): 28 min on 32 vCPUs (Intel Xeon)."]}}